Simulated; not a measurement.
{"formula": "RaHfAs2", "space_group": "R-3m", "property": "optical response and colour of a metal", "method": {"name": "r²SCAN+rVV10", "program": "dft", "known_error": "In our tests on 21 metals, its reflectance near 633 nm missed the measured one by 4 percentage points in the median, but by 19 to 28 in copper, TiN and AuAl₂, and in an earlier test by 38 in VN."}, "notes": ["The spectrum is that of independent particles, without local fields or spin–orbit coupling. The free electrons' damping isn't calculated, but taken as 0.1 eV. The transitions between bands are smeared by 0.1 eV, and their lifetimes, which would smooth peaks and dips, are left out.", "A reflectance is a flat surface's at normal incidence, and the colour is that of its mirror reflection in daylight. They and ε are means over polarisations. The film is free-standing and has that mean ε, and the sunlight is AM1.5G. The sphere is far smaller than the wavelength, and a value for a range is a mean over photon energy. The dip is the lowest clear local minimum from 390 to 750 nm, and its place is only rough.", "The lowest plasmon is taken as the first energy at which ε₁ rises through zero with an ε₂ under 2, or under 5 if that zero is sharp. The strongest peak of energy loss can lie far higher. Over 8 eV ε₁ often grazes zero, so the plasmon can be many eV wide, and another zero could have counted. Its energy hasn't been tested against measurement.", "The remaining notes are on the crystal's structure and ground state.", "Nearly all the compounds of Ra from which the hull is built are copies of like elements' compounds, so a missing competing phase is likelier than usual."], "structure": {"cell": {"a": 4.093, "c": 22.644}, "sites": [["Ra", "3a", 0, 0, 0], ["Hf", "3b", 0, 0, 0.5], ["As", "6c", 0, 0, 0.2302]], "relaxed_in": "r²SCAN+rVV10", "starting_structure": "a guess, made by putting other elements into another crystal's structure, with its cell estimated from like compounds, by learned potentials and a fit to DFT's volumes"}, "values": {"unscreened_plasma_energy_of_free_electrons_eV": 1.88, "least_unscreened_plasma_energy_over_polarisations_eV": 1.79, "polarisation_of_plasmon_and_onset": "none, as they are those of the mean ε", "lowest_plasmon_eV": 11.36, "interband_onset_eV": null, "reflectance_percent": {"450 nm": 28, "550 nm": 40, "633 nm": 41, "650 nm": 41}, "permittivity_at_633_nm": {"ε1": 4.6, "ε2": 13}, "dip_in_reflectance": {"wavelength_nm": 440, "reflectance_percent": 28}, "interband_ε2": {"0.5 eV": 4.1, "0.75 eV": 7.1, "1 eV": 11, "1.25 eV": 16, "1.5 eV": 16, "2 eV": 12, "3 eV": 7.0, "5 eV": 9.9}, "colour_CIELAB": {"L*": 68, "a*": -2, "b*": 12, "C*": 12}, "sunlight_absorbed_by_an_opaque_piece_percent": 60, "daylight_through_a_10_nm_film_percent": 39, "width_of_hyperbolic_range_eV": 0.0, "absorption_of_a_small_sphere_in_water_um2_per_um3": {"400 to 700 nm": 15, "700 to 1350 nm": 5.1}, "mean_interband_ε2_from_800_to_2500_nm": 11}, "ground_state": {"method": "r²SCAN+rVV10", "program": "dft", "energy_above_hull_meV_per_atom": 24, "magnetic_order": "none"}, "notes_on_the_results": {"notes": ["The free electrons' plasma energy is 1.88 eV (1.9 across c and 1.8 along c). The mean ε₁ first rises through zero at 0.42 eV, but with an ε₂ of 8.1 that is too damped to count as a plasmon. The lowest zero that is sharp, or has little loss, is the plasmon at 11.36 eV.", "Up to 8 eV, the mean ε₂ of the transitions between bands has local peaks of 16 at 1.6 eV and 10 at 4.1 eV. It is already over 1 at 0.3 eV, the lowest energy that is looked at, so no onset is given. A clear window, in which it stays under 1 just above the plasmon, is looked for only where the plasmon lies under 5 eV.", "At 633 nm, by axis, ε is 4.1 + 16i across c and 5.7 + 6.8i along c. Depending on the polarisation, it reflects 46% across c and 29% along c, a contrast of 17 points.", "Between 0.5 and 5 eV, a small sphere of it in water absorbs with its most prominent peak at 2.52 eV, where its cross-section for each volume is 19 μm² per μm³ and ε is 2.3 + 8.2i for the polarisation that absorbs most. By 5 eV that cross-section has risen further, to 41. The sphere's plasmon needs ε₁ near −3.5 and a small ε₂.", "From 5.20 eV to 6.51 eV, ε₁ is negative for one polarisation and positive for another. But to count as hyperbolic it has to be larger in size than ε₂ in both, and no such range is 0.05 eV wide. Within that stretch it comes nearest at 6.19 eV, where ε is −1.8 + 6.8i across c and 2.5 + 9.4i along c."]}, "run_times": {"this_property": ["r²SCAN+rVV10 single point with independent-particle optics (4 atoms, 578 k-points, 41 empty bands, k·p interpolation between the k-points): 35 min on 4 vCPUs (Intel Xeon)."]}}